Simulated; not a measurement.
{"formula": "CaB2C", "space_group": "P4_2/mbc", "property": "optical response and colour of a metal", "method": {"name": "r²SCAN", "program": "dft", "known_error": "In our tests on 21 metals, its reflectance near 633 nm missed the measured one by 4 percentage points in the median, but by 19 to 28 in copper, TiN and AuAl₂, and in an earlier test by 38 in VN."}, "notes": ["The spectrum is that of independent particles, without local fields or spin–orbit coupling. The free electrons' damping isn't calculated, but taken as 0.1 eV. The transitions between bands are smeared by 0.1 eV, and their lifetimes, which would smooth peaks and dips, are left out.", "A reflectance is a flat surface's at normal incidence, and the colour is that of its mirror reflection in daylight. They and ε are means over polarisations. The film is free-standing and has that mean ε, and the sunlight is AM1.5G. The sphere is far smaller than the wavelength, and a value for a range is a mean over photon energy.", "The lowest plasmon is taken as the first energy at which ε₁ rises through zero with an ε₂ under 2, or under 5 if that zero is sharp. The strongest peak of energy loss can lie far higher. Over 8 eV ε₁ often grazes zero, so the plasmon can be many eV wide, and another zero could have counted. Its energy hasn't been tested against measurement."], "values": {"unscreened_plasma_energy_of_free_electrons_eV": 2.34, "least_unscreened_plasma_energy_over_polarisations_eV": 1.58, "polarisation_of_plasmon_and_onset": "across c", "lowest_plasmon_eV": 18.31, "interband_onset_eV": null, "reflectance_percent": {"450 nm": 25, "550 nm": 26, "633 nm": 31, "650 nm": 35}, "permittivity_at_633_nm": {"ε1": 0.03, "ε2": 4.4}, "interband_ε2": {"0.5 eV": 33, "0.75 eV": 26, "1 eV": 16, "1.25 eV": 12, "1.5 eV": 8.6, "2 eV": 4.2, "3 eV": 4.4, "5 eV": 3.6}, "colour_CIELAB": {"L*": 58, "a*": 2, "b*": 2, "C*": 3}, "sunlight_absorbed_by_an_opaque_piece_percent": 59, "daylight_through_a_10_nm_film_percent": 62, "width_of_hyperbolic_range_eV": 0.0, "absorption_of_a_small_sphere_in_water_um2_per_um3": {"400 to 700 nm": 25, "700 to 1350 nm": 13}, "mean_interband_ε2_from_800_to_2500_nm": 18}, "structure": {"cell": {"a": 6.757, "c": 7.749}, "sites": [["Ca", "8g", 0.1853, 0.6853, 0.25], ["B", "8h", 0.0352, 0.1502, 0], ["B", "8h", 0.0977, 0.4045, 0], ["C", "8h", 0.1766, 0.959, 0]], "relaxed_in": "r²SCAN", "starting_structure": "a calculated one from the Alexandria database"}, "ground_state": {"method": "r²SCAN", "program": "dft", "energy_above_hull_meV_per_atom": 68, "magnetic_order": "none"}, "notes_on_the_results": {"notes": ["The free electrons' plasma energy is 2.34 eV (2.6 across c and 1.6 along c). The plasmon is given for light polarised across c, where the crystal conducts best. That polarisation's ε₁ first rises through zero at 2.06 eV, but with an ε₂ of 4.5 that is too damped to count as a plasmon. With such a loss a zero counts only if its width is under a fifth of its energy, and this one's width is 0.62 eV. The lowest zero that is sharp, or has little loss, is the plasmon at 18.31 eV.", "Up to 8 eV, the mean ε₂ of the transitions between bands has a local peak of 5.4 at 6.1 eV. For light polarised across c, the ε₂ of the transitions between bands is already over 1 at 0.3 eV, the lowest energy that is looked at, so no onset is given. A clear window, in which it stays under 1 just above the plasmon, is looked for only where the plasmon lies under 5 eV.", "At 633 nm, by axis, ε is −1.4 + 4.8i across c and 2.9 + 3.4i along c. Depending on the polarisation, it reflects 38% across c and 18% along c, a contrast of 21 points by the unrounded values.", "Between 0.5 and 5 eV, a small sphere of it in water absorbs with its most prominent peak at 3.17 eV, where its cross-section for each volume is 30 μm² per μm³ and ε is 0.93 + 4.3i for the polarisation that absorbs most. The sphere's plasmon needs ε₁ near −3.5 and a small ε₂.", "From 1.27 eV to 2.05 eV, ε₁ is negative for one polarisation and positive for another. But to count as hyperbolic it has to be larger in size than ε₂ in both, and no such range is 0.05 eV wide. Within that stretch it comes nearest at 1.81 eV, where ε is −3.4 + 6.0i across c and 2.3 + 4.1i along c."]}, "run_times": {"this_property": ["r²SCAN single point with independent-particle optics (32 atoms, 192 k-points, 48-point k-mesh for the optics, 238 bands, k·p interpolation between the k-points): 49 s on 16 vCPUs (AMD EPYC)."]}}